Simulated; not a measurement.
{"formula": "SrNi10P6", "space_group": "Pnma", "property": "orbital make-up of the electronic states", "method": {"name": "r²SCAN, with Löwdin's projections of the states", "program": "our DFT code", "known_error": "In our tests on 61 crystals, our DFT code and VASP agreed within 0.05 eV on a centre and 1 point on a share nine times in ten, but another choice of orbitals often changes a share by 10 to 60% of itself, and typically moves a centre by 0.1 eV, or by 0.3 for an early metal's d and 0.7 for a metal's p."}, "notes": ["Our DFT code projects the states on free atoms' orbitals, made orthogonal by Löwdin's method, and our own script averages over energy, so counts and shares are approximate.", "A shell's centre is the mean energy of the middle 80% of its filled states, over all its element's atoms, and its marks are the means around their 10% and 90% points. Its count includes its share of the bonds, so a formally empty shell has one too.", "Energies are from the Fermi level, and states are counted down to −12 eV, or −17 for P 3p. A shell may have gaps between its marks, so its centre is a mean and needn't be a level. Weight in a distant band can pull a mark far out, and the centre too.", "Densities of states are of both spins, and are converged to about 5%, except beside narrow peaks and in dips. Those at the Fermi level are averaged over about 0.1 eV, so beside a steep edge they take in its tail.", "The rest of the states lies in shells that aren't named, such as most elements' outer s, or in no orbital, as between the atoms. Most metals' empty p shells aren't projected on, so their neighbours' counts and shares take in part of that weight.", "The empty d shell of Sr is projected on for the shares, and not for the counts.", "The d shell of Sr is wide enough to take in part of the neighbours' states, so its weight at the Fermi level can be too high."], "values": {"filled_shells": {"Ni 3d": {"electrons_per_atom": 8.9, "centre_eV": -2.55, "lower_mark_eV": -4.8, "upper_mark_eV": -1.1}, "P 3p": {"electrons_per_atom": 3.9, "centre_eV": -5.12, "lower_mark_eV": -7.3, "upper_mark_eV": -1.5}}, "states_at_the_fermi_level_per_eV_per_atom": 0.49, "mean_states_per_eV_per_atom_in_ranges_from_the_fermi_level": {"−1.5 to 0 eV": 0.82, "−0.3 to 0 eV": 0.45, "0 to 0.3 eV": 0.3, "0 to 1.5 eV": 0.42}, "shares_at_the_fermi_level_percent": {"Ni 3d": 59, "P 3p": 28, "Sr 4d": 3, "the rest": 9}, "states_at_the_fermi_level_per_eV_per_atom_of_its_element": {"Sr 4d": 0.27, "Ni 3d": 0.49, "P 3p": 0.39}}, "structure": {"cell": {"a": 15.918, "b": 6.401, "c": 8.663}, "sites": [["Sr", "4c", 0.2491, 0.25, 0.0185], ["Ni", "4c", 0.0524, 0.25, 0.2248], ["Ni", "4c", 0.2052, 0.25, 0.3951], ["Ni", "4c", 0.2924, 0.25, 0.6342], ["Ni", "4c", 0.4615, 0.25, 0.808], ["Ni", "8d", 0.0753, 0.5513, 0.0478], ["Ni", "8d", 0.0769, 0.05, 0.4869], ["Ni", "8d", 0.0841, 0.5007, 0.7671], ["P", "4c", 0.0426, 0.25, 0.9425], ["P", "4c", 0.1568, 0.25, 0.6457], ["P", "4c", 0.3408, 0.25, 0.3876], ["P", "4c", 0.4592, 0.25, 0.082], ["P", "8d", 0.1447, 0.5081, 0.2683]], "relaxed_in": "r²SCAN", "starting_structure": "a measured one from the Crystallography Open Database"}, "ground_state": {"method": "r²SCAN", "program": "our DFT code", "energy_above_hull_meV_per_atom": 3, "magnetic_order": "none"}, "notes_on_the_results": {"notes": ["Within 1.5 eV of the Fermi level the density of states, per eV and atom and averaged over about 0.1 eV, is highest (1.85) at the lower end of that range. Within 1.5 eV of the Fermi level it is lowest (0.25) at +0.20 eV."]}, "run_times": {"this_property": ["Our DFT code, r²SCAN single point with density of states, 2 runs (68 atoms, 72 k-points, 400-point k-mesh for the density of states): 12 to 13 min each on 16 vCPUs (AMD EPYC).", "Of these, the runs added for the analysis of the shells (methods run: r²SCAN) used 3.4 vCPU-hours.", "Of these, the runs added for the analysis of the Fermi level (methods run: r²SCAN) used 3.3 vCPU-hours.", "A calculation may also rest on runs that weren't added for it."]}}